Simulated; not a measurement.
{"formula": "BiPaS4", "space_group": "P2/m", "property": "refractive index and optical absorption", "method": {"name": "r²SCAN+rVV10 by independent particles, moved to HSE06's gap, without excitons, local fields, phonons or spin–orbit coupling", "program": "dft", "known_error": "In our tests on 54 crystals with direct gaps over 1.2 eV, it missed the refractive index measured below the gap by 3% on average, while Abbe numbers were about a quarter too high, and absorption near the edge was often only half the measured."}, "notes": ["Local fields would lower the index and the absorption most for light polarised perpendicular to its layers. In our tests on four layered semiconductors, that index less the one within the layers was 0.2 to 0.6 too high, so a large birefringence may be half the real one, and a small one many times too small or of the wrong sign. If p, d or f levels of Bi and Pa form a band edge, spin–orbit coupling mixes them, which can brighten a weak or forbidden transition, though not one that parity forbids, and can shrink the spread between polarisations. r²SCAN+rVV10 misplaces the f levels of Pa, so the transitions from or to them are unreliable.", "The onsets share the error of HSE06's gap. In our three tests on gaps that end in an empty f level, HSE06 without spin–orbit coupling lay 0 to 1.1 eV above the measured optical gap.", "Coordinates of k are in the reciprocal axes of the conventional cell.", "The remaining notes are on the crystal's structure and ground state.", "Few compounds of Pa have been made, so a missing competing phase is likelier than usual.", "Without spin–orbit coupling, the gap in r²SCAN+rVV10 of a compound of Pb, Bi or Po can be far wider than the real one, as it is in PbTe and Bi₂Te₃.", "With spin–orbit coupling a gap in r²SCAN+rVV10 is usually too narrow, so it needn't be nearer the real one than the gap without."], "caution": "Some of these results are doubtful; see the notes after them.", "values": {"refractive_index_at_long_wavelengths": 2.74, "electronic_permittivity": 7.5, "refractive_index_at_589_nm": 3.0, "refractive_index_at_589_nm_by_polarisation": {"along a": 2.57, "along b": 3.13, "along c": 3.25}, "birefringence_at_long_wavelengths": 0.512, "birefringence_at_589_nm": 0.676, "abbe_number": null, "onset_of_direct_absorption_at_1_per_μm_eV": 2.79, "onset_above_band_gap_eV": 0.37, "onset_of_direct_absorption_at_10_per_μm_eV": 3.0, "direct_absorption_at_589_nm_per_μm": 0, "efficiency_of_an_ideal_solar_cell_0.5_μm_thick_by_direct_absorption_percent": 6.6}, "structure": {"cell": {"a": 5.822, "b": 4.054, "c": 6.949, "beta": 90.07}, "sites": [["Bi", "1a", 0, 0, 0], ["Pa", "1f", 0, 0.5, 0.5], ["S", "2m", 0.2422, 0, 0.3504], ["S", "2n", 0.2482, 0.5, 0.8127]], "relaxed_in": "r²SCAN+rVV10", "starting_structure": "a calculated one from the Open Quantum Materials Database"}, "ground_state": {"method": "r²SCAN+rVV10", "program": "dft", "energy_above_hull_meV_per_atom": 38, "magnetic_order": "none"}, "notes_on_the_results": {"notes": ["Every transition is moved up by 0.76 eV, which makes the least direct gap 2.65 eV, as in HSE06. The band gap in HSE06 is 2.42 eV, and without phonons nothing is absorbed between the two.", "The transition across r²SCAN+rVV10's least direct gap, at the zone-boundary point k = (0.5, 0.5, 0), is forbidden or nearly so: its Kane energy 2|p|²/m is under 0.01 eV. The first transition at that point whose mean Kane energy is 1 eV or more lies 1.67 eV higher.", "Some polarisation reaches 1 per μm at 2.75 eV, and at 2.87 eV all of them do, a spread of 0.11 eV. The first polarisation lies at 32° from c and the last at 10° from a, 68° apart.", "Up to 10 eV, the mean ε₂, smoothed by 0.1 eV, has peaks of 7.6 at 3.6 eV, 14 at 4.7 eV and 4.5 at 9.1 eV.", "The mean index rises by 0.2699 from 656 to 486 nm, for an Abbe number of 7.4, which doesn't count, since the crystal absorbs at or near those wavelengths.", "Sunlight (AM1.5G) offers 7.3 mA/cm² above the band gap of 2.42 eV, of which a film 500 nm thick on a mirror, with no reflection at its front, absorbs 3.4 by direct transitions. With only the radiative loss of a perfect absorber with that gap, a film's efficiency would be 6.6%.", "Spin–orbit coupling, which is left out, narrows the least direct gap by 0.25 eV, and may move the onsets by as much."]}, "run_times": {"this_property": ["HSE06 single point with band energies (6 atoms, 64 k-points, bands at 3 k-points): 24 s on 16 vCPUs (AMD EPYC).", "r²SCAN+rVV10 single point with independent-particle optics (6 atoms, 96 k-points, 68 bands, k·p interpolation between the k-points): 45 s on 4 vCPUs (Intel Xeon).", "r²SCAN+rVV10 single point with independent-particle optics (6 atoms, 96 k-points, 1 k-point for the optics, 24 empty bands): 25 s on 4 vCPUs (Intel Xeon).", "Together these used 11 vCPU-minutes."]}}